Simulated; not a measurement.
{"formula": "Cu2Fe3Nb(PO4)6", "space_group": "P1", "property": "electric field gradients and quadrupole couplings", "method": {"name": "r²SCAN+U (U = 3 eV on Cu and 2.5 eV on Fe)", "program": "dft", "known_error": "In our tests on 74 crystals, none a known magnet or with a U, 83 quadrupole couplings lay typically 10% from the measured ones, but small ones can be far off, and in four salts with nearly degenerate d orbitals Fe's Mössbauer splittings were mostly 1.6 to 3 times too large."}, "notes": ["The gradients are for atoms at rest. Vzz is the tensor's principal value of largest size. A coupling is the size of eQVzz/h, for the isotope's tabulated quadrupole moment Q (Stone, IAEA, INDC(NDS)-0833, 2021). A site's number counts its element's sites in the structure's order.", "The gradients are those of the magnetic state, whose order, uneven filling of the orbitals or slight distortion can give a site a gradient or an asymmetry that the structure's symmetry forbids. Where it makes a site's atoms differ, the largest is given. An NQR line leaves out the hyperfine field of that order, which would split it.", "The remaining notes are on the crystal's structure and ground state.", "In our tests on ten oxides and oxychlorides of divalent Cu, the gap in r²SCAN with a U missed measured ones by 0.4 eV on average, and was from 1.0 too narrow to 0.4 too wide.", "r²SCAN+U can choose the wrong magnetic order, or give one to a crystal that really has none.", "Where Cu is beyond divalent, the gap and the moments can be false: r²SCAN with a U gave both to LaCuO₃, whose films are paramagnetic metals (Wang et al., arXiv:2504.07369, 2025).", "With a U, an order of the d orbitals can distort a crystal far more than it really does."], "caution": "Some of these results are doubtful; see the notes after them.", "values": {"sites": {"Cu1": {"Vzz_1e21_V_per_m2": -23.4, "asymmetry": 0.55, "Vzz_axis": "at 89° to its shortest bond (to O)", "isotope": "63Cu", "quadrupole_coupling_size_MHz": 125, "highest_NQR_line_MHz": 65.3}, "Cu2": {"Vzz_1e21_V_per_m2": -24.1, "asymmetry": 0.47, "Vzz_axis": "at 86° to its shortest bond (to O)", "isotope": "63Cu", "quadrupole_coupling_size_MHz": 128, "highest_NQR_line_MHz": 66.5}, "Fe1": {"Vzz_1e21_V_per_m2": 3.31, "asymmetry": 0.95}, "Fe2": {"Vzz_1e21_V_per_m2": 3.09, "asymmetry": 0.96}, "Fe3": {"Vzz_1e21_V_per_m2": 2.8, "asymmetry": 0.75}, "Nb": {"Vzz_1e21_V_per_m2": -6.45, "asymmetry": 0.42, "isotope": "93Nb", "quadrupole_coupling_size_MHz": 49.9, "highest_NQR_line_MHz": 8.19}, "P1": {"Vzz_1e21_V_per_m2": 2.78, "asymmetry": 0.29}, "P2": {"Vzz_1e21_V_per_m2": 3.61, "asymmetry": 0.31}, "P3": {"Vzz_1e21_V_per_m2": 4.0, "asymmetry": 0.46}, "P4": {"Vzz_1e21_V_per_m2": 3.79, "asymmetry": 0.92}, "P5": {"Vzz_1e21_V_per_m2": 2.56, "asymmetry": 0.43}, "P6": {"Vzz_1e21_V_per_m2": 3.88, "asymmetry": 0.33}, "O1": {"Vzz_1e21_V_per_m2": 9.4, "asymmetry": 0.13, "isotope": "17O", "quadrupole_coupling_size_MHz": 5.82, "highest_NQR_line_MHz": 1.74}, "O2": {"Vzz_1e21_V_per_m2": 9.55, "asymmetry": 0.77, "isotope": "17O", "quadrupole_coupling_size_MHz": 5.91, "highest_NQR_line_MHz": 1.63}, "O3": {"Vzz_1e21_V_per_m2": 9.7, "asymmetry": 0.65, "isotope": "17O", "quadrupole_coupling_size_MHz": 6.01, "highest_NQR_line_MHz": 1.68}, "O4": {"Vzz_1e21_V_per_m2": 10.2, "asymmetry": 0.19, "isotope": "17O", "quadrupole_coupling_size_MHz": 6.29, "highest_NQR_line_MHz": 1.87}, "O5": {"Vzz_1e21_V_per_m2": 9.65, "asymmetry": 0.29, "isotope": "17O", "quadrupole_coupling_size_MHz": 5.98, "highest_NQR_line_MHz": 1.76}, "O6": {"Vzz_1e21_V_per_m2": 9.59, "asymmetry": 0.87, "isotope": "17O", "quadrupole_coupling_size_MHz": 5.94, "highest_NQR_line_MHz": 1.6}, "O7": {"Vzz_1e21_V_per_m2": 9.83, "asymmetry": 0.76, "isotope": "17O", "quadrupole_coupling_size_MHz": 6.08, "highest_NQR_line_MHz": 1.67}, "O8": {"Vzz_1e21_V_per_m2": 10.6, "asymmetry": 0.11, "isotope": "17O", "quadrupole_coupling_size_MHz": 6.55, "highest_NQR_line_MHz": 1.96}, "O9": {"Vzz_1e21_V_per_m2": 8.82, "asymmetry": 0.09, "isotope": "17O", "quadrupole_coupling_size_MHz": 5.46, "highest_NQR_line_MHz": 1.64}, "O10": {"Vzz_1e21_V_per_m2": 10.1, "asymmetry": 0.88, "isotope": "17O", "quadrupole_coupling_size_MHz": 6.25, "highest_NQR_line_MHz": 1.69}, "O11": {"Vzz_1e21_V_per_m2": 9.48, "asymmetry": 0.51, "isotope": "17O", "quadrupole_coupling_size_MHz": 5.87, "highest_NQR_line_MHz": 1.68}, "O12": {"Vzz_1e21_V_per_m2": 9.97, "asymmetry": 0.25, "isotope": "17O", "quadrupole_coupling_size_MHz": 6.17, "highest_NQR_line_MHz": 1.83}, "O13": {"Vzz_1e21_V_per_m2": 10.1, "asymmetry": 0.26, "isotope": "17O", "quadrupole_coupling_size_MHz": 6.22, "highest_NQR_line_MHz": 1.84}, "O14": {"Vzz_1e21_V_per_m2": 9.45, "asymmetry": 0.62, "isotope": "17O", "quadrupole_coupling_size_MHz": 5.85, "highest_NQR_line_MHz": 1.65}, "O15": {"Vzz_1e21_V_per_m2": 9.93, "asymmetry": 0.83, "isotope": "17O", "quadrupole_coupling_size_MHz": 6.15, "highest_NQR_line_MHz": 1.67}, "O16": {"Vzz_1e21_V_per_m2": 10.3, "asymmetry": 0.15, "isotope": "17O", "quadrupole_coupling_size_MHz": 6.36, "highest_NQR_line_MHz": 1.9}, "O17": {"Vzz_1e21_V_per_m2": 10.6, "asymmetry": 0.04, "isotope": "17O", "quadrupole_coupling_size_MHz": 6.56, "highest_NQR_line_MHz": 1.97}, "O18": {"Vzz_1e21_V_per_m2": 9.86, "asymmetry": 0.8, "isotope": "17O", "quadrupole_coupling_size_MHz": 6.1, "highest_NQR_line_MHz": 1.67}, "O19": {"Vzz_1e21_V_per_m2": 10.3, "asymmetry": 0.9, "isotope": "17O", "quadrupole_coupling_size_MHz": 6.37, "highest_NQR_line_MHz": 1.71}, "O20": {"Vzz_1e21_V_per_m2": 9.59, "asymmetry": 0.17, "isotope": "17O", "quadrupole_coupling_size_MHz": 5.94, "highest_NQR_line_MHz": 1.77}, "O21": {"Vzz_1e21_V_per_m2": 10.2, "asymmetry": 0.12, "isotope": "17O", "quadrupole_coupling_size_MHz": 6.31, "highest_NQR_line_MHz": 1.89}, "O22": {"Vzz_1e21_V_per_m2": 8.91, "asymmetry": 0.3, "isotope": "17O", "quadrupole_coupling_size_MHz": 5.51, "highest_NQR_line_MHz": 1.63}, "O23": {"Vzz_1e21_V_per_m2": 9.85, "asymmetry": 0.85, "isotope": "17O", "quadrupole_coupling_size_MHz": 6.09, "highest_NQR_line_MHz": 1.65}, "O24": {"Vzz_1e21_V_per_m2": 10.0, "asymmetry": 0.15, "isotope": "17O", "quadrupole_coupling_size_MHz": 6.19, "highest_NQR_line_MHz": 1.85}}}, "structure": {"cell": {"a": 8.345, "b": 8.363, "c": 8.603, "alpha": 118.16, "beta": 92.19, "gamma": 118.26}, "sites": [["Cu", "1a", 0, 0, 0], ["Cu", "1a", 0.4913, 0.9805, 0.4847], ["Fe", "1a", 0.3524, 0.2696, 0.6357], ["Fe", "1a", 0.6343, 0.6912, 0.3359], ["Fe", "1a", 0.8497, 0.2736, 0.1362], ["Nb", "1a", 0.1345, 0.6926, 0.8382], ["P", "1a", 0.0377, 0.7755, 0.2388], ["P", "1a", 0.2524, 0.5004, 0.4479], ["P", "1a", 0.4405, 0.199, 0.9547], ["P", "1a", 0.558, 0.7694, 0.0222], ["P", "1a", 0.7312, 0.4487, 0.5112], ["P", "1a", 0.9471, 0.1759, 0.7332], ["O", "1a", 0.0069, 0.4142, 0.8043], ["O", "1a", 0.0589, 0.8159, 0.0754], ["O", "1a", 0.0948, 0.3227, 0.2573], ["O", "1a", 0.104, 0.1527, 0.6682], ["O", "1a", 0.1785, 0.6128, 0.6027], ["O", "1a", 0.2325, 0.0091, 0.9263], ["O", "1a", 0.2339, 0.944, 0.399], ["O", "1a", 0.3234, 0.3973, 0.5092], ["O", "1a", 0.3866, 0.7807, 0.9564], ["O", "1a", 0.411, 0.6896, 0.4398], ["O", "1a", 0.4319, 0.1579, 0.7613], ["O", "1a", 0.4612, 0.4068, 0.1019], ["O", "1a", 0.5225, 0.5549, 0.872], ["O", "1a", 0.5537, 0.8062, 0.2123], ["O", "1a", 0.5726, 0.2723, 0.5333], ["O", "1a", 0.5933, 0.1722, 0.0155], ["O", "1a", 0.6707, 0.5698, 0.4659], ["O", "1a", 0.7519, 0.0216, 0.5753], ["O", "1a", 0.7536, 0.9538, 0.0444], ["O", "1a", 0.8095, 0.3405, 0.3726], ["O", "1a", 0.8791, 0.8034, 0.2954], ["O", "1a", 0.8901, 0.6263, 0.7104], ["O", "1a", 0.9341, 0.1483, 0.8976], ["O", "1a", 0.991, 0.549, 0.1627]], "relaxed_in": "r²SCAN+U (U = 3 eV on Cu and 2.5 eV on Fe)", "starting_structure": "a calculated one from the Materials Project"}, "ground_state": {"method": "r²SCAN+U", "program": "dft", "energy_above_hull_meV_per_atom": 41, "magnetic_order": "ferrimagnetic"}, "notes_on_the_results": {"notes": ["By Löwdin's projections, Cu1's d orbitals hold 9.21 electrons, and dxy + dx²−y² − (dxz + dyz)/2 − dz² is −0.70, with z along the axis of Vzz; Cu2's d orbitals hold 9.20 electrons, and dxy + dx²−y² − (dxz + dyz)/2 − dz² is −0.73, with z along the axis of Vzz. These counts move charge from anions to cations, so they compare only between sites with like neighbours, and to about 0.03 electron. A positive imbalance makes Vzz more positive, but uneven p orbitals, which aren't counted, often outweigh it.", "Where the asymmetry is near 1, Vzz's sign and axis say little.", "The remaining notes are on the crystal's structure and ground state.", "The crystal's relaxation began in space group R3 with 36 atoms in the primitive cell, and didn't keep that symmetry.", "The electrons with a U may settle in several states, and this is the lowest that a search found in this cell."]}, "run_times": {"this_property": ["r²SCAN+U single point with electric field gradients (36 atoms, 144 k-points, spin-polarised): 4.4 min on 16 vCPUs (AMD EPYC).", "r²SCAN+U single point (36 atoms, 144 k-points, spin-polarised): 5.7 min on 16 vCPUs (AMD EPYC).", "Together these used 2.7 vCPU-hours."]}}